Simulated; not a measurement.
{"formula": "PdH", "space_group": "Fm-3m", "property": "relaxed structure and ground state", "method": {"name": "HSEsol", "program": "dft", "in_general": "The crystal is relaxed with density functional theory in a plane-wave PAW code, using HSEsol, a hybrid of PBEsol with a quarter of exact exchange at short range, with spin. DFT starts from a learned potential's guess (PET-MAD or PET-OMat) where that lies near the starting structure, and from the starting structure too where the guess goes far. A few collinear magnetic orders are tried wherever a moment survives, and the relaxation keeps the starting symmetry unless such an order lowers it. All this is at 0 K, for perfectly ordered crystals, without zero-point energy, spin–orbit coupling, a Hubbard U or long-range dispersion forces. Here r²SCAN relaxes each crystal first and searches its magnetic orders. HSEsol then relaxes it again on a coarser k-mesh, and its energy is corrected to the usual mesh by the change that r²SCAN shows between the two. In HSE06, where we tested it, that leaves an error of about 2 meV per atom in an insulator, and up to 20 in a metal. Where both functionals give a crystal no moments and a gap of over 0.15 eV, and r²SCAN shows that the coarser mesh displaces its structure, that is corrected in the same way.", "caveats": ["HSEsol keeps HSE06's screening length, which HSE06's authors chose partly by its agreement with 13 solids' measured band gaps."]}, "notes": ["HSEsol began from r²SCAN's result, and ran on a coarser k-mesh. Its energy is corrected to the usual mesh by the change that r²SCAN shows between the two, which in a metal leaves it uncertain by 5 to 20 meV per atom."], "structure": {"cell": {"a": 4.053}, "sites": [["Pd", "4a", 0, 0, 0], ["H", "4b", 0.5, 0.5, 0.5]], "relaxed_in": "HSEsol", "starting_structure": "a measured one from the Crystallography Open Database", "before_relaxation": {"space_group": "Fm-3m", "cell": {"a": 4.085}, "sites": [["Pd", "4a", 0, 0, 0], ["H", "4b", 0.5, 0.5, 0.5]]}}, "values": {"volume_Å3_per_atom": 8.32, "density_g_per_cm3": 10.72, "formation_energy_eV_per_atom": -0.203, "band_gap_eV": 0.0, "magnetic_order": "none"}, "measured": ["Measured at an unlisted temperature: a = 4.085 Å (Schirber and Morosin, Physical Review B 12, 117, 1975; COD 1539199). The relaxed volume is 2.3% smaller."], "notes_on_the_results": {"notes": ["Relaxed PdH: space group Fm-3m, 2 atoms in the primitive cell, 8.32 Å³ per atom, 10.72 g/cm³", "Neighbours: Pd has 6 H at 2.03 Å and 12 Pd at 2.87 Å [PdH₆ octahedron]. H has 6 Pd at 2.03 Å.", "Formation energy: −0.203 eV per atom, from fcc Pd (space group Fm-3m, ferromagnetic in the lowest state that our search found in HSEsol, unlike the real metal) and H₂ molecules.", "Magnetism: no moments. No lower state with moments came from a search in r²SCAN, or from a start with high spins in HSEsol.", "r²SCAN had relaxed the crystal to 8.62 Å³ per atom.", "Band gap (HSEsol): none, so it is a metal."]}, "run_times": {"this_calculation": ["r²SCAN single point, 6 runs (2 atoms): from 2 s (14×14×14 k-mesh) to 7 s (8×8×8 k-mesh, spin-polarised) on 4 vCPUs, summing to 24 s.", "r²SCAN relaxation, 3 runs (2 atoms): from 5 s (23×23×23 k-mesh, 4 steps) to 14 s (17×17×17 k-mesh, spin-polarised, 5 steps) on 4 vCPUs, summing to 28 s.", "HSEsol single point, 4 runs (2 atoms, 14×14×14 k-mesh): from 23 s to 42 s (spin-polarised) on 16 vCPUs, summing to 2.1 min.", "PBEsol+U single point (2 atoms, 5×5×5 k-mesh, spin-polarised): 6 s on 4 vCPUs (Intel Xeon).", "HSEsol relaxation (2 atoms, 14×14×14 k-mesh, 5 steps): 63 s on 16 vCPUs (AMD EPYC).", "Together these used 55 vCPU-minutes."]}}